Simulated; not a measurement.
{"property": "core-level binding energies and their shifts (XPS)", "surface": "bare Co(0001)", "species": "What this step leaves on the surface.", "step": "Further dissociation, on bare Co(0001): first TiCl₄ dissociates at its bond to Cl; and in this step the fragment gives Cl to the face", "equation": "TiCl₃* → TiCl₂* + Cl*", "notation": "A star marks what is bound to the surface.", "molecules": ["TiCl₄, titanium tetrachloride"], "structure_from": "r²SCAN+rVV10 in our DFT code relaxed it, after a search with a learned potential. In that functional the step's energy is +0.15 eV, where a negative one is downhill. That doesn't show that the step occurs, and the product may have lower forms.", "series": ["Core levels after a step on several surfaces: first TiCl₄ dissociates at its bond to Cl; and in this step the fragment gives Cl to the face, changing the surface", "Core levels after a step on bare Co(0001): first TiL₄ dissociates at its bond to L; and in this step the fragment gives L to the face, changing the ligand L", "Core levels after a step on bare Co(0001): TiCl₄ loses one Cl after another, the first as it arrives from the gas, changing the number of ligands already lost"], "slab": "The slab was cut from the bulk crystal, with 4 atomic layers. The lowest 2 are held at the bulk's places. Here its cell has 64 Co, Ti and 4 Cl in all, on 0.84 nm², which makes 1.19 of the added species per nm².", "definition": "A binding energy is the energy that takes one electron out of that atom's core shell, with the other electrons relaxed and the nuclei held, as in the main line of an X-ray photoelectron spectrum (XPS). It counts from the Fermi level. For a shift from a gas, the clean face's work function is added. A shift is this line less the other, so that a positive one is a higher binding energy. Its initial-state part is the change in the depth of the shell's Kohn–Sham level without a hole, and its final-state part is the rest, which is negative where the hole is better screened. Satellites, multiplets and vibrations are left out.", "method": "Plane-wave PAW DFT in VASP 6.6.1, in r²SCAN, RPBE and PBEsol, all on that one structure, with a cutoff of 450 eV, real-space projectors, Gaussian smearing of 0.15 eV, a shifted 3×3 mesh, and the Coulomb kernel cut off across the vacuum. The PAW files are Co, Ti_sv and Cl_GW. Each energy is the difference of two self-consistent total energies, with and without the hole (ΔSCF). The hole is spherical and has no spin, and the rest of the core is frozen. The runs are spin-polarised, with a free moment. The electron goes to the Fermi level. Our own classical correction, for a charge and its mirror image with the calculated dipole, takes out the repulsion of the hole's periodic images. Charges are Bader's, from critic2, and count the hole's own. They're only a rough guide to a shift, since a hole makes its atom's basin swell, and the border between two atoms of one element moves easily. So a species' gain of Bader electrons overstates what the hole draws from the slab, most of all where its atom is bonded to the surface. A bond here is a distance within about 0.4 Å of the sum of two covalent radii.", "scale": "The calculation gives only differences, so each functional is made to match one measured line of each element, which no shift depends on: Ti 2p3/2 at 453.8 eV from the Fermi level in titanium (as given by the X-Ray Data Booklet); Cl 2p3/2 at 207.39 eV in HCl gas (as given by Beach, 1985); Co 2p3/2 at 778.06 eV from the Fermi level in CoTe₂ (as given by Shelke et al., 2025).", "known_errors": "Our lab check was on faces of metals, clean and with atoms or small molecules. r²SCAN missed 19 measured shifts of the substrate's own top atoms by 0.07 eV on average, or 20% of their mean size (RPBE by 0.06 eV and PBEsol by 0.06 eV), and by 0.1 at most, and had the right sign in 15 of the 15 of 0.2 eV or more. It missed 34 binding energies by 0.20 eV on average, or 0.05% (RPBE by 0.26 eV and PBEsol by 0.27 eV), and by 0.7 at most. In a change of those from one species or surface to another it missed by 0.29 eV, or 23% of the changes' mean size. That met our own marks. It had no case like this one, with such a species on this sort of substrate, so these values' errors may be larger. A transition metal's own line in a compound is less sure: r²SCAN missed 6 measured shifts of Ti, Cr, Fe and Co between gases by 0.45 eV on average, or 18% (HSE06 by 0.30 eV). The scale of Ti and Co is set in a metallic crystal, and carries over to other materials less well. On such scales r²SCAN's binding energies of gases were off from measurements by -0.1 to +0.1 eV for Sn, -1.2 to -0.3 eV for Ti, -1.1 to -0.3 eV for Cr, +0.3 to +0.4 eV for Fe and +0.2 to +0.9 eV for Co (at most 0.3%), and no other element was tested. A distance between such a line and another element's has that error too, and shifts between like compounds should be surer. On the molecules by which we chose the PAW files, r²SCAN's shifts differed on average from those of all-electron PySCF, whose whole core relaxes, by 0.09 eV for Ti (3%; 3 molecules; 0.10 eV in the final-state part alone), 0.09 eV for Cl (3%; 7 molecules; 0.03 eV in the final-state part alone) and 0.04 eV for Co (5%; 2 molecules; 0.17 eV in the final-state part alone). In tests on Al, Cu or Ru, a line moved by 0.02 eV on average and 0.07 at most with the holes twice as far apart, at the same coverage (6 holes, in PBEsol); by 0.01 eV on average and 0.02 at most with a finer k-mesh (6 holes, in PBEsol); by 0.04 eV on average and 0.14 at most with a cutoff of 600 eV and exact projectors (6 holes, in r²SCAN). At the top of a tall species the holes' distance moved one by 0.11 eV. No thicker slab of a metal was tested. No shift of a surface species from a free molecule was checked against measurements, and such a one also has the error of the face's vacuum level. The lines are for this coverage, and include the field of the species in the other cells. In three PBEsol tests outside metals, a quarter of the coverage moved a line by 0.14 to 0.37 eV, or 14 to 27% of the species' change to the vacuum level. A line also depends on its structure: bonds 0.02 Å shorter moved one molecule's Hf 4f by 0.22 eV.", "substrate": {"about": "Its own lines are of a hole in a supercell of 36 atoms of the bulk crystal, at the slab's calculated lattice. The scales' crystals have lattices of their own, so even a pure metal's line can differ a little from the one that sets its scale.", "binding_energy_eV": {"Co 2p3/2": {"r²SCAN": 778.42, "RPBE": 778.29, "PBEsol": 778.35}}, "clean_face's_work_function_eV": {"r²SCAN": 5.01, "RPBE": 4.78, "PBEsol": 5.1}, "work_function_with_the_species_in_r²SCAN_eV": 4.88}, "lines": [{"line": "Ti 2p3/2", "atom": "Ti1", "which_is": "Ti in Cl2Ti, bonded to 2 Cl, and to 4 Co of the surface", "atoms_like_it_with_itself": 1, "bond_lengths_ang": {"Cl": [2.29, 2.29], "surface Co": [2.27, 2.34, 2.76, 2.8]}, "height_over_the_clean_face's_outermost_heavy_atom_ang": 1.9, "doubt": "The atom has a moment, so its measured line is split by the hole's spin, and this is only about the mean of those parts. So cases with and without spin compare poorly.", "binding_energy_eV": {"r²SCAN": 453.99, "RPBE": 454.2, "PBEsol": 454.25}, "shifts": [{"from": "free TiCl4's Ti bonded to 4 Cl", "eV": {"r²SCAN": -5.95, "RPBE": -5.61, "PBEsol": -5.2}, "initial-state_part_in_r²SCAN_eV": -2.03, "final-state_part_in_r²SCAN_eV": -3.92}], "in_r²SCAN": {"bader_charge_without_and_with_the_hole_e": [1.46, 1.1], "species'_gain_of_bader_electrons_with_the_hole": 1.3, "moment_without_and_with_the_hole_muB": [-0.89, -2.36], "correction_for_the_hole's_images_already_included_eV": 0.0}}, {"line": "Cl 2p3/2", "atom": "Cl2", "which_is": "Cl, bonded to 3 Co of the surface", "atoms_like_it_with_itself": 2, "bond_lengths_ang": {"surface Co": [2.3, 2.35, 2.36]}, "height_over_the_clean_face's_outermost_heavy_atom_ang": 1.9, "binding_energy_eV": {"r²SCAN": 198.63, "RPBE": 198.65, "PBEsol": 198.68}, "shifts": [{"from": "free TiCl4's Cl bonded to Ti", "eV": {"r²SCAN": -2.39, "RPBE": -2.49, "PBEsol": -2.25}, "initial-state_part_in_r²SCAN_eV": 0.27, "final-state_part_in_r²SCAN_eV": -2.66}], "in_r²SCAN": {"bader_charge_without_and_with_the_hole_e": [-0.53, -0.04], "species'_gain_of_bader_electrons_with_the_hole": 0.59, "correction_for_the_hole's_images_already_included_eV": -0.01}}, {"line": "Cl 2p3/2", "atom": "Cl3", "which_is": "Cl in Cl2Ti, bonded to Ti, and to Co of the surface", "atoms_like_it_with_itself": 2, "bond_lengths_ang": {"Ti": [2.29], "surface Co": [2.58]}, "height_over_the_clean_face's_outermost_heavy_atom_ang": 2.7, "binding_energy_eV": {"r²SCAN": 198.5, "RPBE": 198.53, "PBEsol": 198.54}, "shifts": [{"from": "free TiCl4's Cl bonded to Ti", "eV": {"r²SCAN": -2.51, "RPBE": -2.61, "PBEsol": -2.39}, "initial-state_part_in_r²SCAN_eV": -0.19, "final-state_part_in_r²SCAN_eV": -2.32}], "in_r²SCAN": {"bader_charge_without_and_with_the_hole_e": [-0.63, -0.03], "species'_gain_of_bader_electrons_with_the_hole": 0.67, "range_of_the_like_atoms'_initial-state_shifts_from_this_one_eV": [0.0, 0.06], "correction_for_the_hole's_images_already_included_eV": -0.03}}, {"line": "Co 2p3/2", "atom": "Co4", "which_is": "surface Co bonded to 9 Co, and to Cl and Ti of the species", "atoms_like_it_with_itself": 2, "bond_lengths_ang": {"Co": "2.43 to 2.50", "species Cl": [2.54], "species Ti": [2.8]}, "height_over_the_clean_face's_outermost_heavy_atom_ang": 0.1, "doubt": "The atom has a moment, so its measured line is split by the hole's spin, and this is only about the mean of those parts.", "binding_energy_eV": {"r²SCAN": 778.32, "RPBE": 778.15, "PBEsol": 778.21}, "shifts": [{"from": "the substrate's own line", "eV": {"r²SCAN": -0.1, "RPBE": -0.14, "PBEsol": -0.14}, "initial-state_part_in_r²SCAN_eV": -0.13, "final-state_part_in_r²SCAN_eV": 0.03}], "in_r²SCAN": {"bader_charge_without_and_with_the_hole_e": [0.08, -0.03], "moment_without_and_with_the_hole_muB": [1.82, 0.5], "correction_for_the_hole's_images_already_included_eV": 0.0}}, {"line": "Co 2p3/2", "atom": "Co5", "which_is": "surface Co bonded to 9 Co, and to Cl of the species", "atoms_like_it_with_itself": 6, "bond_lengths_ang": {"Co": "2.39 to 2.54", "species Cl": [2.34]}, "height_over_the_clean_face's_outermost_heavy_atom_ang": 0.1, "doubt": "The atom has a moment, so its measured line is split by the hole's spin, and this is only about the mean of those parts.", "binding_energy_eV": {"r²SCAN": 778.3, "RPBE": 778.1, "PBEsol": 778.15}, "shifts": [{"from": "the substrate's own line", "eV": {"r²SCAN": -0.12, "RPBE": -0.19, "PBEsol": -0.2}, "initial-state_part_in_r²SCAN_eV": -0.13, "final-state_part_in_r²SCAN_eV": 0.01}], "in_r²SCAN": {"bader_charge_without_and_with_the_hole_e": [0.13, 0.0], "moment_without_and_with_the_hole_muB": [1.86, 0.51], "range_of_the_like_atoms'_initial-state_shifts_from_this_one_eV": [-0.02, 0.03], "correction_for_the_hole's_images_already_included_eV": 0.0}}, {"line": "Co 2p3/2", "atom": "Co6", "which_is": "surface Co bonded to 9 Co, and to Ti of the species", "atoms_like_it_with_itself": 2, "bond_lengths_ang": {"Co": "2.36 to 2.52", "species Ti": [2.27]}, "height_over_the_clean_face's_outermost_heavy_atom_ang": -0.1, "doubt": "The atom has a moment, so its measured line is split by the hole's spin, and this is only about the mean of those parts.", "binding_energy_eV": {"r²SCAN": 778.51, "RPBE": 778.37, "PBEsol": 778.41}, "shifts": [{"from": "the substrate's own line", "eV": {"r²SCAN": 0.09, "RPBE": 0.08, "PBEsol": 0.06}, "initial-state_part_in_r²SCAN_eV": -0.09, "final-state_part_in_r²SCAN_eV": 0.18}], "in_r²SCAN": {"bader_charge_without_and_with_the_hole_e": [-0.32, -0.37], "moment_without_and_with_the_hole_muB": [1.48, 0.31], "correction_for_the_hole's_images_already_included_eV": 0.0}}], "agreement_of_the_functionals": {"shifts_whose_sign_they_agree_on": 4, "shifts_whose_sign_they_disagree_on": 0, "other_shifts_within_0.1_eV_of_zero_in_one_or_more": 2, "their_mean_span": "0.23 eV, or 12% of the shifts' mean size"}, "clean_face's_top_atoms'_binding_energies_in_r²SCAN_eV": ["Co bonded to 9 Co, 0.0 Å deep: 778.28", "Co bonded to 12 Co, 1.9 Å deep: 778.47"], "structure": {"about": "In Å, with z along the outward normal. The atoms with lines are numbered, and the rest of the species and the slab's nearest atoms follow.", "cell_ang": [[9.853, 0.0, 0.0], [-4.927, 8.533, 0.0], [0.0, 0.0, 19.0]], "atoms": ["Ti1 0.00 0.00 0.00", "Cl2 4.45 -0.47 0.00", "Cl3 1.67 1.35 0.78", "Co4 -1.82 -1.17 -1.78", "Co5 -3.05 5.29 -1.80", "Co6 -0.60 1.01 -1.95", "Cl -1.81 -1.19 0.76", "Cl -3.07 3.82 0.02", "Co 5.61 -1.19 -1.86", "Co -4.31 3.10 -1.82", "Co 0.68 -1.17 -1.91", "Co 4.37 1.00 -1.83", "Co -1.78 3.09 -1.80", "Co 0.68 1.68 -3.81", "Co -1.83 1.71 -3.84", "Co 3.08 -1.17 -1.79", "Co -0.60 -0.46 -3.81", "Co -3.01 0.97 -1.92", "Co -1.82 5.96 -3.78", "Co -0.58 -3.26 -1.91", "Co -1.80 -2.57 -3.79", "Co -3.04 3.82 -3.76", "Co -4.26 5.94 -3.83", "Co 0.65 3.11 -1.90", "Co -3.03 -0.45 -3.79", "Co -3.05 -3.32 -1.91", "Co 1.87 1.01 -1.77", "Co -0.56 5.23 -1.91", "Co -0.59 3.81 -3.80", "Co 1.90 -0.42 -3.79", "Co 0.65 5.96 -3.81", "Co -0.57 -4.72 -3.80"]}, "run_times": ["the ground state of a slab in VASP, in PBEsol and then RPBE and then r²SCAN (69 atoms): 4,658 s on 16 vCPUs (AMD EPYC).", "a core hole of a slab in VASP, in PBEsol and then RPBE and then r²SCAN, 6 runs (69 atoms): 4,215 to 7,955 s each on 16 vCPUs (AMD EPYC, Intel Xeon)."]}